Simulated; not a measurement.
{"material": "amorphous La₆₁Si₃₀Hf₉ oxynitride with 38% N", "family": "amorphous high-κ oxides", "design": {"base": "La", "second": "Hf", "second_percent": 9, "third": "Si", "third_percent": 30, "fourth": null, "fourth_percent": 0, "nitrogen": 38}, "nominal_atomic_percent": {"Hf": 3.71, "La": 25.16, "N": 22.33, "O": 36.43, "Si": 12.37}, "method": "One cell of this glass, which learned potentials quenched from the melt and DFT then relaxed. One cell's values scatter about the glass's. Springs kept the hot anions from pairing. So fast a quench leaves more disorder than a real glass has, and the composition may really crystallise or unmix. VASP then calculated the cells in r²SCAN+rVV10 at one k-point, without spin. A cell counts as relaxed if no force is over 0.15 eV/Å. A learned potential proposes how the ions follow a strain or a field, and directions in which it slides are pinned. That can leave one cell's modulus a fifth too high. The moduli are Voigt's averages, an upper bound. Neighbours are counted within 1.32 times the cation's usual distance to its three nearest anions, and their means are over the cations. The mean bond length averages each kind of bond's median. The formation energy is from the elements' crystals and molecules, whose runs had their own cutoff and k-meshes, with no correction. The electrons' responses are plain r²SCAN's. The spectrum is of independent electrons on a finer mesh, with the empty bands raised by HSE06's shift. Tauc's line is fitted where α is 30,000 to 200,000 per cm, and no gap is given where it ends well below the cells' lowest transitions. The index is at 633 nm, from ε∞ in a finite field, with that spectrum's dispersion.", "check_against_measurements": {"summary": "Against measurements on dense films and bulk glasses of oxides and oxynitrides, this method's mean error, and its root-mean-square error in a change, were: density 1% low and 5% (45 cases); Young's modulus 18% low and 21% (29 cases); index 1% high and 3% (34 cases); dielectric constant κ 3% low and 37% (76 cases); Tauc gap 13% low and 23% (31 cases, and 1 with no value). Over amorphous materials of all sorts, they were 1% high and 2% for 50 bond lengths, and 1% high and 13% for 53 coordination numbers. No formation energy or thermal conductivity was compared.", "properties": {"density": {"bar": "met", "least_change_taken_as_resolved": "12%"}, "Young's modulus": {"bar": "missed, with an error in a change of 21% (23% among films), against a bar of 11% and 64% for predicting no change", "least_change_taken_as_resolved": "26%"}, "refractive index": {"bar": "missed, with an error in a change of 4.1% among films, against a bar of 3.5% and 19% for predicting no change", "least_change_taken_as_resolved": "7%"}, "dielectric constant κ": {"bar": "missed, with an error in a change of 37% (45% among films), against a bar of 15% and 90% for predicting no change", "least_change_taken_as_resolved": "57%"}, "Tauc gap": {"bar": "missed, with an error in a change of 23%, against a bar of 9% and 39% for predicting no change", "least_change_taken_as_resolved": "26%"}, "mean bond length": {"bar": "missed, with an error in a change of 2.7% among films, against a bar of 2% and 22% for predicting no change", "least_change_taken_as_resolved": "4%"}, "mean coordination number": {"bar": "missed, with an error in a change of 13% (15% among films), against a bar of 10% and 69% for predicting no change", "least_change_taken_as_resolved": "17%"}}}, "known_limit": "In the comparison with measurements, five of nine films with much La or Zr had a calculated κ of 1.6 to 1.8 times the measured one, though two of LaLuO₃ had a third too little. So a rise in κ that comes from adding either may not be real.", "atoms_in_the_cell": {"Hf": 3, "La": 25, "N": 21, "O": 36, "Si": 12}, "density_g_per_cm3": 5.788, "youngs_modulus_gpa": 79.301, "mean_coordination": 5.65, "mean_bond_length_angstrom": 2.311, "formation_energy_ev_per_atom": -2.757, "static_dielectric_constant": 20.773, "refractive_index": 2.178, "tauc_gap_ev": 3.693, "bulk_modulus_gpa": 87.026, "shear_modulus_gpa": 29.411, "electronic_dielectric_constant": 4.522, "hse06_gap_between_levels_at_gamma_ev": 3.752, "failures": [], "structure_from_the_learned_potential": {"cubic_cell_side_angstrom": 11.417, "positions_angstrom": {"Hf": [[4.769, 8.689, 9.447], [5.158, 0.395, 3.485], [4.402, 5.359, 5.703]], "La": [[0.587, 1.763, 1.621], [0.527, 6.501, 1.921], [1.557, 3.21, 4.966], [6.208, 6.511, 0.179], [0.028, 6.722, 5.676], [9.256, 4.197, 11.272], [3.636, 9.82, 1.151], [9.263, 9.559, 3.892], [7.042, 3.481, 4.693], [5.515, 8.492, 4.273], [1.804, 10.648, 4.444], [4.123, 3.407, 2.271], [9.885, 1.304, 5.721], [7.514, 2.849, 8.464], [8.497, 6.316, 2.832], [1.328, 9.28, 9.5], [9.087, 8.476, 10.755], [2.913, 1.207, 10.105], [7.384, 10.68, 6.662], [1.275, 4.338, 9.131], [6.51, 11.365, 10.189], [8.251, 1.094, 1.776], [7.177, 6.854, 7.166], [10.418, 0.86, 9.631], [4.628, 2.096, 6.988]], "N": [[5.678, 6.849, 9.146], [9.913, 10.263, 6.296], [3.216, 9.117, 5.718], [3.063, 5.764, 1.223], [7.177, 2.139, 11.236], [5.214, 1.843, 9.265], [5.833, 10.588, 2.087], [8.278, 10.423, 0.641], [6.163, 8.967, 11.154], [10.931, 2.413, 3.781], [4.958, 4.568, 7.546], [3.203, 0.303, 2.995], [5.322, 9.911, 7.853], [9.901, 2.575, 7.995], [5.352, 10.816, 5.253], [10.34, 4.635, 1.873], [3.167, 0.207, 6.708], [8.488, 6.391, 0.389], [6.011, 4.389, 10.218], [1.157, 0.118, 8.714], [10.386, 7.443, 3.65]], "O": [[6.096, 2.152, 3.066], [5.534, 5.443, 2.29], [7.508, 8.532, 5.349], [3.291, 7.864, 10.882], [4.549, 7.874, 2.177], [8.582, 4.865, 7.286], [1.645, 9.028, 2.337], [10.361, 4.914, 9.277], [7.053, 1.957, 6.382], [3.553, 6.095, 3.891], [7.37, 8.414, 2.341], [3.469, 5.362, 9.846], [4.165, 3.459, 4.976], [6.303, 5.634, 5.058], [1.198, 6.199, 10.784], [2.223, 2.439, 7.725], [10.025, 1.83, 0.418], [8.411, 0.346, 4.186], [4.857, 7.285, 6.407], [9.108, 4.39, 4.26], [3.046, 8.147, 8.274], [4.35, 2.492, 0.221], [11.377, 8.222, 7.537], [0.345, 4.988, 4.09], [2.024, 3.122, 2.766], [11.347, 4.659, 6.891], [1.104, 2.639, 10.635], [0.831, 1.047, 5.955], [3.737, 10.424, 10.287], [2.483, 6.376, 6.348], [11.153, 10.771, 2.594], [1.225, 10.824, 0.376], [8.107, 0.424, 8.676], [10.411, 9.874, 9.219], [8.685, 8.471, 8.062], [11.118, 8.681, 0.63]], "Si": [[0.487, 9.832, 1.477], [5.68, 2.774, 10.691], [5.032, 5.258, 9.095], [6.91, 9.573, 1.22], [4.254, 10.341, 6.52], [4.122, 6.335, 2.4], [10.028, 4.252, 7.79], [10.515, 4.021, 3.446], [2.794, 6.317, 11.068], [3.295, 7.767, 6.715], [10.103, 9.265, 7.661], [1.737, 0.856, 7.338]]}}, "structure_relaxed_by_dft": {"cubic_cell_side_angstrom": 11.437, "positions_angstrom": {"Hf": [[4.775, 8.696, 9.462], [5.199, 0.395, 3.503], [4.402, 5.372, 5.717]], "La": [[0.568, 1.784, 1.629], [0.542, 6.514, 1.914], [1.546, 3.22, 5.007], [6.219, 6.52, 0.178], [0.033, 6.732, 5.69], [9.282, 4.201, 11.285], [3.682, 9.816, 1.151], [9.284, 9.595, 3.902], [7.072, 3.507, 4.725], [5.516, 8.488, 4.289], [1.827, 10.661, 4.449], [4.129, 3.396, 2.299], [9.899, 1.311, 5.718], [7.52, 2.863, 8.471], [8.52, 6.338, 2.827], [1.304, 9.282, 9.531], [9.101, 8.496, 10.774], [2.907, 1.18, 10.136], [7.388, 10.71, 6.666], [1.301, 4.333, 9.152], [6.5, 11.386, 10.206], [8.245, 1.09, 1.77], [7.179, 6.888, 7.17], [10.429, 0.869, 9.654], [4.611, 2.095, 7.007]], "N": [[5.692, 6.861, 9.167], [9.919, 10.296, 6.302], [3.24, 9.119, 5.719], [3.06, 5.787, 1.236], [7.166, 2.146, 11.27], [5.204, 1.839, 9.29], [5.862, 10.588, 2.115], [8.295, 10.443, 0.642], [6.171, 8.975, 11.185], [10.922, 2.417, 3.798], [4.956, 4.561, 7.561], [3.249, 0.295, 3.016], [5.331, 9.915, 7.858], [9.91, 2.582, 8.011], [5.359, 10.835, 5.268], [10.359, 4.637, 1.874], [3.161, 0.189, 6.727], [8.509, 6.404, 0.368], [6.011, 4.393, 10.236], [1.143, 0.103, 8.725], [10.404, 7.48, 3.661]], "O": [[6.121, 2.173, 3.092], [5.537, 5.425, 2.284], [7.51, 8.542, 5.347], [3.292, 7.884, 10.896], [4.609, 7.873, 2.151], [8.629, 4.905, 7.299], [1.67, 9.035, 2.332], [10.417, 4.908, 9.297], [7.035, 1.972, 6.406], [3.588, 6.168, 3.909], [7.405, 8.423, 2.343], [3.476, 5.383, 9.872], [4.141, 3.479, 4.988], [6.308, 5.653, 5.073], [1.198, 6.219, 10.805], [2.216, 2.434, 7.725], [10.032, 1.829, 0.424], [8.389, 0.359, 4.197], [4.856, 7.287, 6.437], [9.129, 4.416, 4.268], [3.042, 8.176, 8.29], [4.331, 2.514, 0.229], [11.41, 8.258, 7.548], [0.345, 4.996, 4.091], [2.019, 3.13, 2.789], [11.392, 4.644, 6.897], [1.089, 2.631, 10.64], [0.827, 1.039, 5.959], [3.786, 10.446, 10.314], [2.487, 6.377, 6.363], [11.192, 10.795, 2.581], [1.272, 10.864, 0.375], [8.099, 0.426, 8.696], [10.418, 9.9, 9.224], [8.705, 8.484, 8.065], [11.173, 8.723, 0.586]], "Si": [[0.522, 9.86, 1.468], [5.667, 2.784, 10.715], [5.042, 5.266, 9.11], [6.93, 9.584, 1.225], [4.261, 10.349, 6.529], [4.136, 6.345, 2.4], [10.066, 4.258, 7.805], [10.53, 4.031, 3.451], [2.797, 6.331, 11.097], [3.292, 7.779, 6.73], [10.118, 9.292, 7.662], [1.733, 0.84, 7.347]]}}, "run_times": ["melt and quench on the learned potential PET-MAD-S 1.6 (with VASP's single points, to correct its pressure), 6 runs (97 atoms): 5,266 to 13,227 s each on 4 vCPUs (AMD EPYC).", "r²SCAN+rVV10 relaxation in VASP, 6 runs (97 atoms): 491 to 2,098 s each on 16 vCPUs (AMD EPYC, Intel Xeon).", "r²SCAN response to a field in VASP, 4 runs (97 atoms): 1,805 to 3,263 s each on 16 vCPUs (AMD EPYC, Intel Xeon).", "r²SCAN+rVV10 force constants in VASP, 4 runs (97 atoms): 1,004 to 1,529 s each on 16 vCPUs (AMD EPYC, Intel Xeon).", "r²SCAN+rVV10 elastic constants in VASP, 6 runs (97 atoms): 1,592 to 3,201 s each on 16 vCPUs (AMD EPYC, Intel Xeon).", "HSE06 levels in VASP, 4 runs (97 atoms): 338 to 536 s each on 16 vCPUs (AMD EPYC, Intel Xeon).", "r²SCAN optical spectrum in VASP, 4 runs (97 atoms): 888 to 1,600 s each on 16 vCPUs (AMD EPYC, Intel Xeon)."]}